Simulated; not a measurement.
{"formula": "ZrPdSi", "space_group": "Pnma", "property": "surface energy and work function", "of": {"face": "(2 1 0)", "termination": "Si, with Zr at 0.19 Å beneath it as cut"}, "method": {"name": "r²SCAN on a slab", "program": "dft", "known_error": "In our r²SCAN tests, work functions were 0.2 eV too low on average and up to 0.7 (37 faces of 16 crystals), and five elements' mean surface energies within 21% of measurement; compounds' are untested."}, "notes": ["The surface stress is rough: in our test on one face of a metal, it went from 0.8 to 1.9 N/m with the mesh and the thickness.", "The slab is bare and stoichiometric. A learned potential (PET-OMat) chose its cut and starting positions, from which r²SCAN relaxed it. A reconstruction may have been missed, and no other thickness was tried."], "structure": {"cell": {"a": 6.637, "b": 3.898, "c": 7.614}, "sites": [["Zr", "4c", 0.026, 0.25, 0.1807], ["Pd", "4c", 0.1427, 0.25, 0.5616], ["Si", "4c", 0.2612, 0.25, 0.8774]], "relaxed_in": "r²SCAN", "starting_structure": "a calculated one from the Materials Project", "slab": {"atoms": 60, "thickness_A": 12.6, "surface_cell": {"a": 7.61, "b": 10.24, "gamma": 90.0}}}, "values": {"surface_energy_J_per_m2": 1.84, "work_function_eV": 4.27, "tensile_surface_stress_averaged_over_directions_N_per_m": 1.6, "outer_atoms_move_out_from_slab_middle_A": {"Si": -0.01}}, "ground_state": {"method": "r²SCAN", "program": "dft", "energy_above_hull_meV_per_atom": 0, "magnetic_order": "none"}, "notes_on_the_results": {"notes": ["The cut breaks 15.4 Zr–Pd (2.98 to 3.14 Å), 10.3 Pd–Si (2.48 to 2.57 Å), 10.3 Zr–Si (2.76 to 2.83 Å), 7.7 Zr–Zr (3.39 to 3.48 Å) and 2.6 Pd–Pd (2.88 Å) bonds per nm², for the two new faces together."]}, "run_times": {"this_property": ["The learned potential PET-OMat, first guess at the structure, which DFT may not use (12 atoms): 9 s on 4 vCPUs (AMD EPYC).", "The learned potential PET-OMat, screening and relaxations of candidate slabs, 3 runs (at most 112 atoms): from 34 s (1 face) to 2.8 min (13 faces) on 16 vCPUs (AMD EPYC), summing to 4.1 min.", "r²SCAN relaxation in a fixed cell, 2 runs (cell with vacuum): 33 s (24 atoms, 50 k-points, 6 steps) and 87 s (60 atoms, 20 k-points, 5 steps) on 16 vCPUs (AMD EPYC).", "r²SCAN relaxation in a fixed cell (24 atoms, 60 k-points, cell with vacuum, 5 steps): 57 s on 4 vCPUs (AMD EPYC 9R45).", "r²SCAN single point, 3 runs: from 22 s (12 atoms, 1,120 k-points) to 88 s (60 atoms, 48 k-points, cell with vacuum) on 16 vCPUs (AMD EPYC), summing to 2.5 min.", "r²SCAN single point, 3 runs: from 67 s (12 atoms, 1,248 k-points) to 85 s (24 atoms, 126 k-points, cell with vacuum) on 4 vCPUs, summing to 3.9 min.", "Together these used 2.6 vCPU-hours.", "These runs were for 3 cuts of its faces together."]}}